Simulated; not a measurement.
{"formula": "LaCuOSe", "space_group": "P4/nmm", "property": "an insulator's quasiparticle gap, as photoemission measures it", "method": {"name": "G₀W₀, starting from the crystal as relaxed in r²SCAN", "program": "dft", "settings": {"start": "HSE06"}, "as_run": ["G₀W₀ from HSE06, by the DFT code, on the structure that r²SCAN relaxed in the DFT code, with the screening's full dependence on frequency and without spin–orbit coupling or phonons. G₀W₀'s gap includes the effect of the self-energy's off-diagonal terms."], "by_quantity": ["band gap, least direct gap: G₀W₀ from HSE06"], "in_general": "One step of many-body perturbation theory corrects a starting functional's band edges for screened exchange and correlation. Excitons, phonons and spin–orbit coupling, which usually lower absorption edges, are left out. Started from r²SCAN it averaged 0.1 eV above 24 simple solids' measured gaps, and started from HSE06 0.3, scattering by 0.2. Those tests extrapolated the basis, where this calculation takes the DFT code's correction for it, and their errors needn't hold where compact d or f levels form a band edge. None of these tests had the self-energy's off-diagonal terms. The DFT code calculates the quasiparticle levels. Our own scripts extrapolate them in k-points, apply the DFT code's correction for the incomplete basis and the effect of its off-diagonal terms, interpolate the corrections onto the crystal's denser bands, and for heavy atoms may estimate spin–orbit coupling from its effect in r²SCAN."}, "caution": "Some of these results are doubtful; see the notes after them.", "values": {"band_gap_by_G₀W₀_from_HSE06_in_eV": 3.14, "least_direct_gap_by_G₀W₀_from_HSE06_in_eV": 3.14, "excess_of_the_least_direct_gap_over_the_band_gap_by_G₀W₀_from_HSE06_in_eV": 0}, "structure": {"origin_choice": 2, "cell": {"a": 4.057, "c": 8.815}, "sites": [["La", "2c", 0.25, 0.25, 0.3596], ["Cu", "2a", 0.75, 0.25, 0], ["O", "2b", 0.75, 0.25, 0.5], ["Se", "2c", 0.25, 0.25, 0.8331]], "relaxed_in": "r²SCAN", "starting_structure": "a measured one from the Crystallography Open Database"}, "notes_on_the_results": {"notes": ["G₀W₀ from HSE06, by the DFT code, on the structure that r²SCAN relaxed in the DFT code, with the screening's full dependence on frequency and without spin–orbit coupling or phonons. G₀W₀'s gap includes the effect of the self-energy's off-diagonal terms.", "Band gap by G₀W₀: 3.14 eV, direct, at Γ.", "In HSE06, G₀W₀'s two edge states lie 2.74 eV apart. With bare exact exchange in place of HSE06's exchange and correlation they would lie 10.2 eV apart, so screening and the bands' mixing together take back 7.1 eV. The quasiparticles' weights Z are 0.78 at the top and 0.82 at the bottom.", "Convergence: 50 k-points, with the screening and the empty bands cut off at 100 eV, give an unconverged 2.74 eV between the two states that form the edges once the basis is corrected, but before the bands mix. Extrapolating the mesh, from 16 and 50 points, changes that by −0.01 eV. The DFT code's own correction for the incomplete basis, taken from two further runs on that finer mesh, one without it and one with it and with the program's own choice of bands and screening cutoff, changes it by +0.41 eV. The self-energy's off-diagonal terms, which let the bands mix, are from one more run on that mesh, with more bands, and change the gap by 0.00 eV. The numerical error is about ±0.25 eV, mostly from the basis. That error's share from the basis isn't measured for this crystal, but is taken as 40% of the correction, and at least 0.25 eV. That of the mixing is taken as 1% of the gap.", "HSE06 can mix the empty f levels of La with the d levels, which the off-diagonal terms can undo. The weights Z, the gaps between the same states and any remark on the bands' order are for the states before they mix. The compact d and f levels of Cu and La converge very slowly with the basis in GW, so where they form a band edge, the gap rests on the DFT code's correction for that basis, and may be off by a few tenths of an eV. Spin–orbit coupling narrows r²SCAN's gap by 0.05 eV.", "The self-energy's off-diagonal terms, which G₀W₀ usually leaves out, are included here. They change its band gap by 0.00 eV, and that figure may be off by an amount that isn't measured for this crystal."], "on_the_method": {"caveats": ["HSE06 can mix the empty f levels of La with the d levels, which the off-diagonal terms can undo. The weights Z, the gaps between the same states and any remark on the bands' order are for the states before they mix. The compact d and f levels of Cu and La converge very slowly with the basis in GW, so where they form a band edge, the gap rests on the DFT code's correction for that basis, and may be off by a few tenths of an eV.", "The self-energy's off-diagonal terms, which G₀W₀ usually leaves out, are included here. They change its band gap by 0.00 eV, and that figure may be off by an amount that isn't measured for this crystal.", "The numerical error is about ±0.25 eV, mostly from the basis. That error's share from the basis isn't measured for this crystal, but is taken as 40% of the correction, and at least 0.25 eV. That of the mixing is taken as 1% of the gap."], "uncertainty_of_the_calculation": {"band gap": "0.25 eV"}}}, "run_times": {"this_calculation": ["G₀W₀@HSE06 quasiparticle energies with their ground state, 2 runs (8 atoms, 381 bands, 100 eV screening cutoff): 57 s (16 k-points) and 74 s (50 k-points) on 4 vCPUs.", "G₀W₀@HSE06 quasiparticle energies without the basis correction, with their ground state (8 atoms, 50 k-points, 381 bands, 100 eV screening cutoff): 65 s on 4 vCPUs (Intel Xeon).", "G₀W₀@HSE06 quasiparticle energies with the basis correction, with their ground state (8 atoms, 50 k-points, 283 bands, 100 eV screening cutoff): 72 s on 4 vCPUs (Intel Xeon).", "G₀W₀@HSE06 quasiparticle energies with the basis correction and off-diagonal terms, with their ground state (8 atoms, 50 k-points, 342 bands, 100 eV screening cutoff): 1.8 min on 16 vCPUs (Intel Xeon).", "r²SCAN single point with band energies (8 atoms, 64 k-points, bands at 12 k-points): 5 s on 4 vCPUs (AMD EPYC).", "r²SCAN+SOC single point with band energies (8 atoms, 64 k-points, with a search for the band edges over many further k-points): 10 s on 16 vCPUs (AMD EPYC).", "Together these used 49 vCPU-minutes."]}}